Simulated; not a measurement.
{"formula": "CaBi4S7", "space_group": "Cm", "property": "dielectric response", "method": {"name": "r²SCAN perturbation theory for the field, and r²SCAN+rVV10 finite displacements for the vibrations, at 0 K", "program": "dft", "known_error": "In our tests of r²SCAN on salts of Pb or Bi, without spin–orbit coupling, the electronic permittivity was typically 26% too low where it was over 10 (6 crystals)."}, "notes": ["r²SCAN can greatly overstate the polar distortion of a salt of Pb or Bi, and the frequencies and the static permittivity may then be well off.", "The indices and the reflectance, at normal incidence, hold well below the gap and above the vibrations, and the polarisability is by Clausius and Mossotti's relation. A single permittivity is a mean over directions, and the single index and the reflectance follow from the mean electronic permittivity. The principal indices are listed lowest first, and the birefringence is their spread.", "Tensors have x along a and y in the plane of a and b, and a Born tensor is that of the atom at its site's listed position, with a row for each direction of the field. An element's sites are numbered in the structure's order.", "The listed frequencies are harmonic, at Γ and transverse, with each degenerate set given once. Stability away from Γ wasn't calculated.", "The remaining notes are on the crystal's structure and ground state.", "Without spin–orbit coupling, the gap in r²SCAN+rVV10 of a compound of Pb, Bi or Po can be far wider than the real one, as it is in PbTe and Bi₂Te₃.", "With spin–orbit coupling a gap in r²SCAN+rVV10 is usually too narrow, so it needn't be nearer the real one than the gap without."], "caution": "Some of these results are doubtful; see the notes after them.", "structure": {"cell": {"a": 13.419, "b": 3.987, "c": 11.855, "beta": 104.1}, "sites": [["Ca", "2a", 0, 0, 0], ["Bi", "2a", 0.1259, 0, 0.4453], ["Bi", "2a", 0.2505, 0, 0.8616], ["Bi", "2a", 0.425, 0, 0.5844], ["Bi", "2a", 0.767, 0, 0.1867], ["S", "2a", 0.0703, 0, 0.656], ["S", "2a", 0.1399, 0, 0.2152], ["S", "2a", 0.3804, 0, 0.072], ["S", "2a", 0.4801, 0, 0.3836], ["S", "2a", 0.6421, 0, 0.9705], ["S", "2a", 0.7868, 0, 0.4591], ["S", "2a", 0.8569, 0, 0.7868]], "relaxed_in": "r²SCAN+rVV10", "starting_structure": "a calculated one from the Alexandria database"}, "values": {"static_permittivity": null, "electronic_permittivity": 10.1, "ionic_permittivity": null, "refractive_index": 3.18, "principal_refractive_indices": [2.933, 3.203, 3.391], "birefringence": 0.458, "reflectance_below_the_gap": 0.272, "electronic_polarisability_Å3_per_formula_unit": 55.2, "static_permittivity_tensor": null, "electronic_permittivity_tensor": [[9.73, 0, -0.77], [0, 11.5, 0], [-0.77, 0, 9.13]], "born_charges_e": [{"site": "Ca", "mean": 2.5, "tensor": [[3.49, 0, 0.43], [0, 2.26, 0], [0.47, 0, 1.74]]}, {"site": "Bi1", "mean": 5.44, "tensor": [[6.2, 0, -2.26], [0, 6.22, 0], [-1.41, 0, 3.9]]}, {"site": "Bi2", "mean": 4.84, "tensor": [[3.44, 0, 0.24], [0, 5.78, 0], [0.06, 0, 5.31]]}, {"site": "Bi3", "mean": 5.43, "tensor": [[5.59, 0, -0.26], [0, 7.1, 0], [0.15, 0, 3.61]]}, {"site": "Bi4", "mean": 4.7, "tensor": [[3.07, 0, -0.34], [0, 5.58, 0], [-1.31, 0, 5.44]]}, {"site": "S1", "mean": -3.46, "tensor": [[-3.7, 0, 0.37], [0, -3.26, 0], [-0.62, 0, -3.43]]}, {"site": "S2", "mean": -2.97, "tensor": [[-2.37, 0, 1.1], [0, -3.43, 0], [1.32, 0, -3.12]]}, {"site": "S3", "mean": -2.99, "tensor": [[-2.69, 0, 0.31], [0, -2.98, 0], [0.14, 0, -3.31]]}, {"site": "S4", "mean": -3.21, "tensor": [[-3.61, 0, 0.13], [0, -4.07, 0], [0.29, 0, -1.96]]}, {"site": "S5", "mean": -3.05, "tensor": [[-2.61, 0, 0.69], [0, -3.31, 0], [0.42, 0, -3.24]]}, {"site": "S6", "mean": -4.12, "tensor": [[-4.38, 0, -1.19], [0, -5.51, 0], [-0.76, 0, -2.49]]}, {"site": "S7", "mean": -3.1, "tensor": [[-2.43, 0, 0.78], [0, -4.4, 0], [1.26, 0, -2.46]]}], "infrared_active_frequencies_cm-1": [9, 30, 40, 47, 49, 59, 69, 82, 84, 91, 93, 116, 125, 155, 164, 178, 180, 186, 192, 202, 215, 223, 223, 230, 232, 240, 246, 248, 255, 272, 277, 285, 301], "permittivity_that_each_adds": null, "other_optical_frequencies_cm-1": [], "highest_polar_longitudinal_frequency_cm-1": 312}, "ground_state": {"method": "r²SCAN+rVV10", "program": "dft", "energy_above_hull_meV_per_atom": 24, "magnetic_order": "none"}, "notes_on_the_results": {"notes": ["The least direct gap is only 1.38 eV in r²SCAN+rVV10, whose gaps are usually too narrow, and spin–orbit coupling is left out, so the electronic permittivity and the figures that follow from it may be far off.", "The static permittivity is too unsure to count as a result. A polar vibration, at 9 cm⁻¹, is too near zero to tell whether the crystal would distort, since for such a vibration a real frequency under 20 cm⁻¹ can't be told from an imaginary one. As calculated, the static permittivity would be 339 along b, and from 33.2 to 47.7 in the plane of a and c, with a mean of 140. The polar vibrations' mean frequency, weighted by what each adds and taken over inverse squares, is only roughly 11 cm⁻¹.", "The lowest optical vibration's kinetic energy is 85% Bi and 12% S, and the highest one's 84% S and 15% Ca.", "In this method a strain lowers the structure's energy, so it is mechanically unstable, and these values are for it undistorted."]}, "run_times": {"this_property": ["r²SCAN+rVV10 finite-difference Γ-point phonons with their ground state, 2 runs (12 atoms): 3.3 min (80 k-points) and 11 min (320 k-points) on 16 vCPUs (AMD EPYC).", "r²SCAN DFPT permittivity and Born charges with their ground state (12 atoms, 80 k-points, further k-points of its own for the field's response): 94 s on 16 vCPUs (AMD EPYC).", "Together these used 4.1 vCPU-hours."]}}